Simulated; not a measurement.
{"formula": "La6RhAg2C", "space_group": "P2_1/c", "property": "plasma frequency and Fermi velocity", "method": {"name": "r²SCAN", "program": "The DFT code and BoltzTraP2 26.3.1", "known_error": "In our tests on 28 metals, its plasma frequencies missed the measured ones by 13% in the median and were mostly too high, most of all in the magnets Fe and FeSn, at 1.7 and 2.6 times the measured."}, "notes": ["BoltzTraP2 interpolated the bands from 2006 irreducible k-points. The sums over the Fermi surface are at 300 K, without spin–orbit coupling. The plasma frequency is Drude's, unscreened. All electrons are taken to have one mean free path λ, which isn't calculated. Correlations that make electrons heavier are left out."], "structure": {"cell": {"a": 7.149, "b": 7.717, "c": 12.672, "beta": 123.23}, "sites": [["La", "4e", 0.1453, 0.1841, 0.4434], ["La", "4e", 0.2759, 0.7051, 0.448], ["La", "4e", 0.3703, 0.0232, 0.2607], ["Rh", "2a", 0, 0, 0], ["Ag", "4e", 0.2116, 0.0853, 0.7523], ["C", "2d", 0.5, 0, 0.5]], "relaxed_in": "r²SCAN", "starting_structure": "a calculated one from the Alexandria database"}, "values": {"plasma_frequency_eV": 1.86, "rms_fermi_velocity_1e5_m_per_s": 1.96, "resistivity_times_mean_free_path_1e-16_ohm_m2": 30.5, "lowest_plasma_frequency_eV": 1.7, "highest_plasma_frequency_eV": 1.99, "resistivity_times_mean_free_path_along_best_axis_1e-16_ohm_m2": 27.7, "resistivity_times_mean_free_path_along_worst_axis_1e-16_ohm_m2": 36.0}, "ground_state": {"method": "r²SCAN", "program": "dft", "energy_above_hull_meV_per_atom": 50, "magnetic_order": "none"}, "notes_on_the_results": {"notes": ["The plasma frequency is 1.99 eV along b, 1.89 along c and 1.70 normal to the bc plane, with a root mean square of 1.86. On their own k-mesh, these sums have 1.01 states per eV and atom at the Fermi level.", "The resistivity times λ is 27.7 × 10⁻¹⁶ Ω m² along b, 29.1 at 7° from c and 36.0 at 7° from the normal to the bc plane, with a harmonic mean of 30.5."]}, "run_times": {"this_property": ["r²SCAN single point with band energies, 10 runs (20 atoms, 90 k-points): from 40 s (bands at 44 k-points) to 5.9 min (bands at 1,003 k-points) on 16 vCPUs, summing to 23 min.", "BoltzTraP2, band interpolation and Boltzmann transport, 5 runs (20 atoms): from 3 s (13 bands, 44 irreducible k-points) to 28 s (12 bands, 2,006 irreducible k-points) on 4 vCPUs (AMD EPYC), summing to 46 s.", "Together these used 6.3 vCPU-hours."]}}